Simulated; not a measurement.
{"material": "amorphous Al₀.₆Ta₀.₄O₁.₆₃N₀.₁₈ on monolayer MoTe₂", "family": "amorphous insulators on monolayer channels", "design": {"channel": "MoTe2", "host": "Al", "guest": "Ta", "share": 0.4, "nitrogen": 0.1}, "what": "one periodic stack of amorphous Al₀.₆Ta₀.₄O₁.₆₃N₀.₁₈ and monolayer MoTe₂, with two interfaces", "formula": "Al33Mo12Ta22H8N11O92Te24", "method": "A stack is periodic, with one perfect trigonal prismatic sheet of 12 formula units between the two faces of a film of the insulator. The film was melted and quenched alone by the learned potential PET-MAD, with every mass set to 25 u, and four hydrogens on each face, which extra anions balance (two H₂O in an oxide). Restraints kept it within 21 Å, the anions apart, and each hydrogen on an anion near its face. That potential, with D3's dispersion, laid the sheet on the film and set the stack's height. Then r²SCAN+rVV10 relaxed its atoms for up to about eight steps at Γ, and r²SCAN at one other k-point lined up the sheet and the film's middle by the potentials at their atoms. The insulator's edges are medians over 6 cells of the glass alone, which PET-MAD quenched and r²SCAN relaxed. They are from PBE0 with 1/ε∞ of exact exchange, in one snapshot of PET-MAD's zero-point and 300 K vibrations. The sheet is cut from the 2H crystal, as r²SCAN+rVV10 relaxes that. Its edges are the free sheet's in HSE06, each moved as spin–orbit coupling moves r²SCAN's. The code is our DFT code, but for the crystal, the spin–orbit shifts and the glass's ε∞, which are VASP's.", "check_against_measurements": {"summary": "This method failed its check, against 20 barriers for holes by photoemission on MoS₂ and WS₂ of one or more layers. A change of insulator was 1.31 eV off (root mean square), where 0.5 was allowed and predicting no change gives 1.28. The values were 1.0 eV off, and the worst, one each of TiO₂ and ZnO, 2.5 eV. Three changes of channel on silica were 0.95 eV off, against 0.57. Six conduction edges by internal photoemission were from 0.4 eV too low to 1.4 eV too high. These figures are from before hydrogen was tethered to the anions in the melt. The channel's gap, which the barrier for electrons subtracts, is unchecked, as are the density, the permittivity and the bonds.", "properties": {}}, "caveats": ["The barriers rest on the dipoles of the film's faces, which the potential and the assumed amount of hydrogen set, and the standard errors leave that out. The potential feels no long-range field, and nothing keeps a film unpolarised. So a stack's barriers are for the film's middle, between faces whose own can differ by 2 eV. An insulator that is grown on a sheet may meet it quite differently, and its screening of the sheet's gap isn't included.", "A stack has a gap if r²SCAN gives it over 0.3 eV at its one k-point. The others are averaged in, and the mean is unsound if they are the majority.", "By our own rule, a cell is partly crystallised if its cations' strongest Bragg peak is over half a perfect crystal's. Glassy ones have 0.15 to 0.4 of it, and some lie between.", "The hybrid's gaps of these glasses can miss those of real films by about 2 eV either way. Silica's is 9.9 eV against a measured 8.9 (Afanas'ev and Stesmans, 2000).", "The quick quench leaves defects in some films, such as molecules of water, or silicon with under four anions."], "this_stack": {"electron_barrier_ev": 0.931, "hole_barrier_ev": 3.122, "r2scan_gap_at_one_k_point_ev": 1.529}, "mean_of_all_stacks": {"electron_barrier_ev": 0.937, "hole_barrier_ev": 3.118, "percent_with_a_gap": 100.0}, "partly_crystallised": false, "strongest_bragg_peak_of_the_cations": 0.237, "closest_pair_across_without_hydrogen": {"atoms": "Te–O", "angstrom": 3.19}, "hydrogens_on_no_anion": 0, "oxygens_with_two_or_more_hydrogens": 0, "quench_ps": 15.3, "structure_from_learned_potential": {"lattice_angstrom": [[12.271, 0.0, 0.0], [-6.135, 10.627, 0.0], [0.0, 0.0, 27.072]], "sites_fractional": [["Mo", 0.1707, 0.6604, 0.058], ["Te", 0.8364, 0.3251, 0.9917], ["Te", 0.8382, 0.3282, 0.1249], ["Mo", 0.3362, 0.9922, 0.0591], ["Te", 0.0044, 0.66, 0.9912], ["Te", 0.0036, 0.6601, 0.1239], ["Mo", 0.1685, 0.1584, 0.0577], ["Te", 0.8368, 0.8268, 0.9915], ["Te", 0.8363, 0.8256, 0.1239], ["Mo", 0.3366, 0.4937, 0.058], ["Te", 0.0025, 0.1593, 0.9916], ["Te", 0.003, 0.1596, 0.1242], ["Mo", 0.5039, 0.827, 0.0585], ["Te", 0.1698, 0.4932, 0.9916], ["Te", 0.1703, 0.4936, 0.1242], ["Mo", 0.5032, 0.3262, 0.0582], ["Te", 0.1715, 0.993, 0.9915], ["Te", 0.1689, 0.9929, 0.1246], ["Mo", 0.6697, 0.6595, 0.0575], ["Te", 0.3353, 0.3265, 0.9921], ["Te", 0.3345, 0.3249, 0.1233], ["Mo", 0.836, 0.993, 0.0582], ["Te", 0.503, 0.6602, 0.9916], ["Te", 0.504, 0.6592, 0.1243], ["Mo", 0.6717, 0.1597, 0.0594], ["Te", 0.3375, 0.827, 0.9919], ["Te", 0.3369, 0.826, 0.1249], ["Mo", 0.8378, 0.493, 0.0575], ["Te", 0.5043, 0.1569, 0.994], ["Te", 0.5037, 0.1604, 0.1251], ["Mo", 0.0039, 0.8267, 0.0576], ["Te", 0.6701, 0.4925, 0.9914], ["Te", 0.6719, 0.4936, 0.1233], ["Mo", 0.0033, 0.3266, 0.0581], ["Te", 0.6701, 0.9934, 0.992], ["Te", 0.6703, 0.9925, 0.1254], ["O", 0.8436, 0.058, 0.8555], ["O", 0.3369, 0.9943, 0.4377], ["O", 0.4675, 0.6792, 0.4414], ["O", 0.7624, 0.4325, 0.5019], ["Ta", 0.5637, 0.5573, 0.6499], ["O", 0.2121, 0.0732, 0.2569], ["Al", 0.7988, 0.9931, 0.4216], ["O", 0.8192, 0.8882, 0.4587], ["O", 0.8733, 0.7235, 0.5204], ["O", 0.5807, 0.9022, 0.7216], ["Al", 0.2602, 0.7738, 0.6873], ["Al", 0.9327, 0.5122, 0.5095], ["O", 0.291, 0.1549, 0.7441], ["O", 0.921, 0.3493, 0.8383], ["N", 0.3819, 0.5141, 0.511], ["Al", 0.4208, 0.2512, 0.609], ["O", 0.3173, 0.7966, 0.4833], ["O", 0.878, 0.1872, 0.5767], ["Al", 0.0638, 0.4027, 0.807], ["O", 0.3649, 0.4568, 0.7368], ["O", 0.1778, 0.4816, 0.5714], ["Ta", 0.2834, 0.4166, 0.5622], ["O", 0.6671, 0.3571, 0.8358], ["O", 0.8859, 0.3885, 0.317], ["O", 0.8569, 0.1167, 0.4694], ["O", 0.4373, 0.0929, 0.8246], ["O", 0.4553, 0.2586, 0.8965], ["Al", 0.226, 0.166, 0.3089], ["O", 0.1121, 0.8136, 0.4901], ["N", 0.5754, 0.6641, 0.7055], ["Ta", 0.9143, 0.9468, 0.6242], ["Al", 0.4822, 0.8457, 0.779], ["Al", 0.6558, 0.384, 0.6862], ["O", 0.0535, 0.708, 0.8231], ["N", 0.7964, 0.9237, 0.568], ["O", 0.1732, 0.5624, 0.8181], ["Ta", 0.9615, 0.5031, 0.7064], ["Al", 0.5928, 0.2082, 0.4001], ["Ta", 0.1649, 0.1039, 0.5412], ["O", 0.9539, 0.3822, 0.5011], ["Ta", 0.6234, 0.7928, 0.5569], ["Al", 0.8084, 0.6117, 0.7397], ["Al", 0.7916, 0.7356, 0.4685], ["Al", 0.1103, 0.5598, 0.6021], ["N", 0.0278, 0.6189, 0.5608], ["Al", 0.3921, 0.8049, 0.5975], ["N", 0.7425, 0.3778, 0.39], ["O", 0.1588, 0.802, 0.3812], ["Ta", 0.3468, 0.6578, 0.4843], ["O", 0.3526, 0.9143, 0.5678], ["Al", 0.5977, 0.4105, 0.7924], ["O", 0.0603, 0.9763, 0.6791], ["Ta", 0.8886, 0.9837, 0.8045], ["Al", 0.7713, 0.4878, 0.4406], ["O", 0.4983, 0.3864, 0.4899], ["Ta", 0.7213, 0.1109, 0.8387], ["O", 0.212, 0.0609, 0.3597], ["Al", 0.0032, 0.1852, 0.3568], ["O", 0.7853, 0.3401, 0.5821], ["O", 0.1255, 0.2192, 0.3191], ["O", 0.1705, 0.2423, 0.7081], ["O", 0.7477, 0.8541, 0.776], ["O", 0.5747, 0.2093, 0.4679], ["O", 0.5131, 0.2188, 0.5703], ["O", 0.3058, 0.2657, 0.5743], ["O", 0.4392, 0.4679, 0.4031], ["O", 0.6995, 0.5834, 0.4401], ["O", 0.4799, 0.7019, 0.7961], ["O", 0.6625, 0.1164, 0.5354], ["O", 0.5702, 0.3278, 0.7391], ["Ta", 0.1974, 0.7143, 0.7965], ["O", 0.9066, 0.6302, 0.3521], ["Al", 0.6824, 0.8388, 0.7154], ["Ta", 0.5534, 0.3606, 0.2666], ["O", 0.7021, 0.1574, 0.3849], ["O", 0.1911, 0.5193, 0.4604], ["O", 0.9418, 0.8004, 0.6175], ["O", 0.4741, 0.0786, 0.3594], ["O", 0.7314, 0.2051, 0.7847], ["Al", 0.0169, 0.8065, 0.6788], ["O", 0.785, 0.3587, 0.6787], ["Al", 0.4899, 0.0609, 0.2941], ["Ta", 0.8326, 0.2542, 0.634], ["N", 0.612, 0.4542, 0.3285], ["O", 0.3197, 0.9511, 0.2952], ["Ta", 0.2782, 0.9271, 0.5031], ["O", 0.2558, 0.1692, 0.8303], ["Ta", 0.2778, 0.3014, 0.7744], ["O", 0.0714, 0.0352, 0.4852], ["O", 0.5074, 0.1915, 0.2615], ["O", 0.3824, 0.2959, 0.309], ["O", 0.9897, 0.9207, 0.826], ["O", 0.7103, 0.5512, 0.6852], ["O", 0.1585, 0.3269, 0.8053], ["O", 0.6028, 0.0219, 0.2887], ["O", 0.4018, 0.9165, 0.6553], ["Al", 0.2852, 0.9619, 0.621], ["O", 0.1511, 0.2833, 0.5114], ["N", 0.8548, 0.4961, 0.7611], ["Al", 0.465, 0.3719, 0.3638], ["O", 0.537, 0.3767, 0.6426], ["O", 0.6734, 0.1159, 0.6478], ["O", 0.1997, 0.9129, 0.7812], ["O", 0.1756, 0.8482, 0.6645], ["Ta", 0.0155, 0.7685, 0.5551], ["Al", 0.005, 0.7087, 0.4045], ["O", 0.4651, 0.2574, 0.4026], ["O", 0.131, 0.649, 0.7285], ["O", 0.3992, 0.4862, 0.6194], ["Al", 0.9785, 0.9537, 0.4352], ["Al", 0.3042, 0.0703, 0.7953], ["Ta", 0.5152, 0.5365, 0.4636], ["O", 0.3524, 0.8259, 0.8346], ["O", 0.9419, 0.8, 0.4252], ["O", 0.5535, 0.8543, 0.616], ["Ta", 0.2872, 0.9676, 0.3706], ["O", 0.3424, 0.8004, 0.7447], ["Al", 0.2004, 0.1154, 0.6887], ["O", 0.8626, 0.1621, 0.3287], ["O", 0.3188, 0.1194, 0.5032], ["Al", 0.4425, 0.2344, 0.4667], ["N", 0.003, 0.3048, 0.4023], ["O", 0.9416, 0.5816, 0.4487], ["O", 0.9561, 0.0489, 0.3938], ["O", 0.0576, 0.0987, 0.5931], ["Al", 0.8558, 0.2827, 0.3698], ["O", 0.7293, 0.4249, 0.2585], ["Ta", 0.0637, 0.349, 0.4674], ["O", 0.9389, 0.7701, 0.7413], ["O", 0.6751, 0.5797, 0.781], ["O", 0.0241, 0.3826, 0.7424], ["O", 0.6398, 0.6885, 0.5048], ["O", 0.927, 0.2028, 0.6709], ["Al", 0.5657, 0.9621, 0.6638], ["Al", 0.0387, 0.8285, 0.7944], ["O", 0.9543, 0.634, 0.6753], ["O", 0.6253, 0.9072, 0.5102], ["N", 0.8063, 0.9197, 0.6732], ["Ta", 0.7821, 0.4763, 0.3297], ["O", 0.5965, 0.9592, 0.8189], ["Al", 0.6991, 0.0458, 0.3384], ["Al", 0.5457, 0.2104, 0.8626], ["N", 0.4486, 0.411, 0.8117], ["O", 0.6464, 0.1582, 0.8871], ["Al", 0.0269, 0.245, 0.7196], ["O", 0.6876, 0.9315, 0.3777], ["O", 0.2511, 0.6869, 0.6308], ["N", 0.1697, 0.9521, 0.5658], ["O", 0.0036, 0.4437, 0.6434], ["O", 0.4207, 0.7181, 0.5506], ["O", 0.3169, 0.1162, 0.6446], ["Ta", 0.5121, 0.5852, 0.769], ["O", 0.9613, 0.1153, 0.7619], ["Ta", 0.6578, 0.2639, 0.5349], ["O", 0.6462, 0.6708, 0.6021], ["O", 0.4981, 0.4414, 0.2201], ["Ta", 0.7827, 0.0602, 0.5307], ["Al", 0.8058, 0.3673, 0.8052], ["H", 0.2707, 0.9791, 0.2743], ["H", 0.1339, 0.0359, 0.2392], ["H", 0.8938, 0.3573, 0.2854], ["H", 0.4216, 0.4423, 0.2273], ["H", 0.378, 0.9149, 0.8392], ["H", 0.443, 0.4028, 0.8493], ["H", 0.4998, 0.3288, 0.9185], ["H", 0.2998, 0.1998, 0.8617]]}, "structure_after_r2scan": {"lattice_angstrom": [[12.271, 0.0, 0.0], [-6.135, 10.627, 0.0], [0.0, 0.0, 27.072]], "sites_fractional": [["Mo", 0.1403, 0.5985, 0.0607], ["Te", 0.8092, 0.2651, 0.9945], ["Te", 0.807, 0.2648, 0.1277], ["Mo", 0.3057, 0.9308, 0.0609], ["Te", 0.9741, 0.5984, 0.9939], ["Te", 0.9739, 0.5983, 0.1274], ["Mo", 0.1381, 0.0964, 0.061], ["Te", 0.8063, 0.765, 0.9942], ["Te", 0.8063, 0.765, 0.1273], ["Mo", 0.306, 0.4323, 0.0613], ["Te", 0.9731, 0.0982, 0.9944], ["Te", 0.9723, 0.0969, 0.1276], ["Mo", 0.4737, 0.7669, 0.0599], ["Te", 0.1398, 0.4314, 0.9944], ["Te", 0.1401, 0.4323, 0.1278], ["Mo", 0.4721, 0.2638, 0.0611], ["Te", 0.1393, 0.9309, 0.9941], ["Te", 0.1388, 0.9302, 0.1273], ["Mo", 0.64, 0.5989, 0.0609], ["Te", 0.304, 0.2646, 0.9955], ["Te", 0.3047, 0.2636, 0.1273], ["Mo", 0.8059, 0.9315, 0.0606], ["Te", 0.4729, 0.598, 0.9943], ["Te", 0.4738, 0.6014, 0.1264], ["Mo", 0.6406, 0.0989, 0.0607], ["Te", 0.3059, 0.7653, 0.9938], ["Te", 0.3073, 0.7652, 0.127], ["Mo", 0.8091, 0.4314, 0.0607], ["Te", 0.4723, 0.0972, 0.9949], ["Te", 0.4728, 0.0974, 0.1275], ["Mo", 0.9727, 0.7642, 0.0606], ["Te", 0.6411, 0.4319, 0.9954], ["Te", 0.6418, 0.431, 0.1264], ["Mo", 0.9742, 0.2649, 0.0614], ["Te", 0.6407, 0.9337, 0.9935], ["Te", 0.6396, 0.932, 0.1271], ["O", 0.8532, 0.0745, 0.8565], ["O", 0.3417, 0.9954, 0.4373], ["O", 0.4623, 0.6815, 0.4434], ["O", 0.7666, 0.4438, 0.5004], ["Ta", 0.5513, 0.5615, 0.6548], ["O", 0.2123, 0.0741, 0.259], ["Al", 0.8057, 0.0077, 0.4229], ["O", 0.8266, 0.9025, 0.4596], ["O", 0.8742, 0.7326, 0.5201], ["O", 0.5895, 0.9226, 0.721], ["Al", 0.2665, 0.7876, 0.6853], ["Al", 0.937, 0.5244, 0.5076], ["O", 0.3045, 0.1733, 0.7393], ["O", 0.9492, 0.384, 0.8384], ["N", 0.3875, 0.5194, 0.5136], ["Al", 0.4282, 0.263, 0.6073], ["O", 0.3037, 0.7889, 0.486], ["O", 0.8832, 0.1948, 0.5792], ["Al", 0.0869, 0.4307, 0.8056], ["O", 0.4189, 0.4707, 0.7261], ["O", 0.1804, 0.496, 0.5675], ["Ta", 0.2815, 0.422, 0.5629], ["O", 0.681, 0.3752, 0.8376], ["O", 0.8827, 0.3929, 0.3146], ["O", 0.8752, 0.1341, 0.4722], ["O", 0.4524, 0.1118, 0.8207], ["O", 0.4559, 0.2663, 0.8934], ["Al", 0.2259, 0.1708, 0.3092], ["O", 0.1104, 0.8253, 0.4893], ["N", 0.5906, 0.6932, 0.7047], ["Ta", 0.9236, 0.9628, 0.6236], ["Al", 0.4889, 0.8608, 0.7777], ["Al", 0.6574, 0.3969, 0.6873], ["O", 0.0644, 0.7295, 0.8214], ["N", 0.8, 0.9286, 0.5688], ["O", 0.1949, 0.5902, 0.8163], ["Ta", 0.9675, 0.5174, 0.7069], ["Al", 0.5952, 0.2163, 0.3999], ["Ta", 0.1718, 0.1174, 0.5389], ["O", 0.9533, 0.3916, 0.4988], ["Ta", 0.6247, 0.7995, 0.5569], ["Al", 0.8257, 0.6313, 0.7357], ["Al", 0.7949, 0.7471, 0.4678], ["Al", 0.1164, 0.574, 0.6003], ["N", 0.0315, 0.6318, 0.5595], ["Al", 0.3995, 0.8191, 0.5963], ["N", 0.7464, 0.385, 0.3888], ["O", 0.1582, 0.8099, 0.3797], ["Ta", 0.3398, 0.6537, 0.4865], ["O", 0.3589, 0.9273, 0.5662], ["Al", 0.6178, 0.4344, 0.7938], ["O", 0.0704, 0.9932, 0.6781], ["Ta", 0.9044, 0.0081, 0.8046], ["Al", 0.7733, 0.4971, 0.4388], ["O", 0.5065, 0.3972, 0.4905], ["Ta", 0.7253, 0.12, 0.8412], ["O", 0.2136, 0.0686, 0.3616], ["Al", 0.0037, 0.1948, 0.355], ["O", 0.7966, 0.3538, 0.5806], ["O", 0.1258, 0.2251, 0.318], ["O", 0.1865, 0.2656, 0.7036], ["O", 0.7632, 0.8803, 0.775], ["O", 0.5802, 0.2171, 0.4679], ["O", 0.5231, 0.2323, 0.5696], ["O", 0.3142, 0.2768, 0.5721], ["O", 0.4398, 0.4733, 0.4042], ["O", 0.7023, 0.5938, 0.4393], ["O", 0.4921, 0.7197, 0.7947], ["O", 0.6734, 0.1291, 0.5351], ["O", 0.58, 0.3433, 0.7421], ["Ta", 0.2078, 0.7365, 0.7943], ["O", 0.9043, 0.6397, 0.35], ["Al", 0.6972, 0.8664, 0.7147], ["Ta", 0.5503, 0.3671, 0.2662], ["O", 0.7037, 0.1635, 0.3861], ["O", 0.1905, 0.5119, 0.461], ["O", 0.9449, 0.8124, 0.6183], ["O", 0.4766, 0.09, 0.3589], ["O", 0.7511, 0.2239, 0.789], ["Al", 0.0249, 0.8247, 0.6788], ["O", 0.79, 0.3755, 0.6781], ["Al", 0.4917, 0.069, 0.2939], ["Ta", 0.8375, 0.2688, 0.6347], ["N", 0.6108, 0.4578, 0.3292], ["O", 0.3221, 0.959, 0.2954], ["Ta", 0.2787, 0.9306, 0.5021], ["O", 0.2792, 0.1979, 0.825], ["Ta", 0.3057, 0.3259, 0.7687], ["O", 0.0773, 0.0432, 0.4836], ["O", 0.5116, 0.2003, 0.2611], ["O", 0.3827, 0.2991, 0.3106], ["O", 0.006, 0.9462, 0.8262], ["O", 0.7075, 0.5624, 0.6866], ["O", 0.1895, 0.3627, 0.796], ["O", 0.6024, 0.0262, 0.2901], ["O", 0.4063, 0.9302, 0.6538], ["Al", 0.2886, 0.9731, 0.6187], ["O", 0.1532, 0.2867, 0.5121], ["N", 0.8622, 0.5094, 0.7617], ["Al", 0.4654, 0.3773, 0.3647], ["O", 0.5369, 0.3854, 0.6441], ["O", 0.6781, 0.132, 0.6479], ["O", 0.2116, 0.9342, 0.7787], ["O", 0.1788, 0.8579, 0.6619], ["Ta", 0.017, 0.7799, 0.5548], ["Al", 0.0041, 0.7178, 0.4019], ["O", 0.4694, 0.2662, 0.4041], ["O", 0.1368, 0.6675, 0.7267], ["O", 0.3879, 0.489, 0.6219], ["Al", 0.9835, 0.9639, 0.4335], ["Al", 0.3202, 0.0915, 0.7913], ["Ta", 0.5187, 0.5448, 0.4637], ["O", 0.3659, 0.8486, 0.8308], ["O", 0.9411, 0.8087, 0.4233], ["O", 0.5609, 0.8716, 0.6152], ["Ta", 0.2893, 0.9748, 0.37], ["O", 0.3505, 0.8146, 0.7418], ["Al", 0.2095, 0.134, 0.6852], ["O", 0.8621, 0.1697, 0.3282], ["O", 0.3233, 0.1268, 0.5024], ["Al", 0.4498, 0.2447, 0.4681], ["N", 0.0018, 0.314, 0.4007], ["O", 0.9436, 0.5925, 0.4466], ["O", 0.9602, 0.0614, 0.3936], ["O", 0.0659, 0.1125, 0.5919], ["Al", 0.854, 0.2924, 0.3689], ["O", 0.7281, 0.438, 0.2575], ["Ta", 0.0537, 0.3431, 0.467], ["O", 0.9505, 0.7937, 0.7413], ["O", 0.6981, 0.6054, 0.7814], ["O", 0.0398, 0.4083, 0.7416], ["O", 0.6443, 0.7002, 0.5039], ["O", 0.937, 0.229, 0.6736], ["Al", 0.5701, 0.9774, 0.6629], ["Al", 0.051, 0.852, 0.7941], ["O", 0.948, 0.6482, 0.6796], ["O", 0.6342, 0.9198, 0.5106], ["N", 0.8209, 0.9503, 0.6725], ["Ta", 0.7821, 0.4844, 0.3276], ["O", 0.6047, 0.9719, 0.8177], ["Al", 0.7, 0.0521, 0.3394], ["Al", 0.555, 0.2261, 0.862], ["N", 0.4674, 0.4403, 0.8106], ["O", 0.6496, 0.1694, 0.8884], ["Al", 0.045, 0.2696, 0.7199], ["O", 0.6923, 0.9413, 0.3799], ["O", 0.2573, 0.7002, 0.6291], ["N", 0.1724, 0.9616, 0.5651], ["O", 0.0096, 0.4632, 0.6428], ["O", 0.4269, 0.7291, 0.5508], ["O", 0.3228, 0.1276, 0.6421], ["Ta", 0.5415, 0.6145, 0.7685], ["O", 0.9818, 0.1421, 0.763], ["Ta", 0.6671, 0.2761, 0.5339], ["O", 0.6276, 0.6689, 0.6035], ["O", 0.4871, 0.4393, 0.2198], ["Ta", 0.7912, 0.069, 0.5323], ["Al", 0.8234, 0.3868, 0.8087], ["H", 0.271, 0.9862, 0.2748], ["H", 0.1447, 0.0448, 0.2356], ["H", 0.8887, 0.3601, 0.283], ["H", 0.4438, 0.4842, 0.2281], ["H", 0.3921, 0.9376, 0.8366], ["H", 0.4537, 0.4367, 0.8478], ["H", 0.487, 0.3253, 0.9204], ["H", 0.3247, 0.2265, 0.8569]]}, "definitions": "The barrier for holes is the channel's valence edge less the insulator's, and that for electrons is the insulator's conduction edge less the channel's. By our own rule, the glass's valence edge passes over one filled level for every 20 anions, which in oxides usually puts it 0.2 to 0.7 eV under the highest, and with nitrogen can put it further. Its conduction edge passes over up to as many empty levels that are spread over fewer than ten atoms.", "run_times": ["r²SCAN and HSE06 on the channel in our DFT code, 2 runs (3 to 12 atoms): 17 to 235 s each on 16 vCPUs (AMD EPYC, Intel Xeon).", "melt, quench and vibrations of the glass with PET-MAD, 6 runs (112 atoms): 1,071 to 1,195 s each on 4 vCPUs (Intel Xeon).", "r²SCAN relaxation of the glass in our DFT code, 6 runs (112 atoms): 168 to 369 s each on 16 vCPUs (AMD EPYC, Intel Xeon).", "levels of the glass in our DFT code, once with HSE06 and twice with dielectric-dependent PBE0, 6 runs (112 atoms): 182 to 324 s each on 16 vCPUs (AMD EPYC).", "melt and quench of the film with PET-MAD, 16 runs (166 atoms): 1,031 to 3,169 s each on 4 vCPUs (AMD EPYC, Intel Xeon).", "relaxation of the sheet on the film with PET-MAD and D3, 16 runs (202 atoms): 475 to 1,408 s each on 4 vCPUs (AMD EPYC, Intel Xeon).", "r²SCAN+rVV10 relaxation of the stack in our DFT code, 16 runs (202 atoms): 98 to 192 s each on 16 vCPUs (AMD EPYC, Intel Xeon)."]}